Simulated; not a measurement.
{"film": "amorphous Zr₂Al₂O₇", "guest": "Pb", "charge": "+2", "method": "Plane-wave PAW DFT in our DFT code, at Γ, in fixed periodic cells with one added atom of the guest. Many starts were proposed by a learned potential, and r²SCAN found every structure here, with a cutoff of 330 eV, coarse grids and a held total spin. Energies are single points at those structures, with a free spin and the program's search for lower electronic states, in r²SCAN, r²SCAN+rVV10 and PBEsol at 570 eV, and in HSE06 and DD-PBE0 at 510 eV. (The cutoffs are smooth, and the program's warnings quote their upper ends, 10% higher.) Another method may prefer another site, spin or path than r²SCAN's. DD-PBE0 is PBE0 with 1/ε∞ of exact exchange, here 0.26. A full shell with a wide gap was tested for a magnetic state only in r²SCAN. There is no spin–orbit coupling, and no thermal or zero-point term. A cell's highest filled and lowest empty Kohn–Sham levels are given where they lie at the guest, shifted for its images, which can put them outside the gap.", "cells": "The film is modelled by 6 periodic cells, with no surface, which were chosen from 8 for a low energy and a wide gap. First the learned potential PET-MAD-S 1.6 quenched them from the melt at a median rate of about 60 K/ps, with springs to keep hot anions from pairing. r²SCAN, in an earlier build of our DFT code, then aged each by keeping whichever of over 100 local disturbances lowered it, and r²SCAN+rVV10 relaxed it to zero stress. This record uses 2 of them.", "check_against_measurements": "This film and charge haven't been checked. In the method's main check, which it missed, singly charged ions' barriers in SiO₂ and As₂Se₃ were about a quarter too low. Six looser comparisons were from 56% too low to 31% too high, and four disputed or doubtful measurements were missed by factors of 2 to 9.", "known_errors": "Cells' barriers scatter by a median 21% of their mean. A missed chain leaves a barrier too high, and a missed site too low. Searched twice as hard from another seed, 11 barriers under 2.8 eV moved by a mean of 7% (37% at worst). Higher ones are usually too high: 11 moved by a mean of 12% (39% at worst), mostly downwards. The RPA, at r²SCAN's structures, differed from 113 full shells' barriers by a mean of 4%, and VASP's r²SCAN from 14 barriers by 1%. In cells four times as large, 9 barriers at charge +1 moved by a mean of 1.4%, and 3 other saddles weren't found again. Real films have rarer and deeper traps, and other defects, than a few small cells do.", "film_alone": {"atoms_in_a_cell": {"Al": 20, "O": 70, "Zr": 20}, "density_g_per_cm3": 4.74, "r²SCAN_permittivity_at_Γ_as_a_median_of_three_cells": {"static": 15.85, "optical": 3.91}, "gap_at_Γ_eV": {"r²SCAN": 4.27, "r²SCAN+rVV10": 4.26, "PBEsol": 3.74, "HSE06": 5.4, "DD-PBE0": 6.26}}, "definitions": "A cell's barrier is the highest top on the lowest chain of hops found that takes the guest from its lowest site to a site at least 10 Å away, and counts from the lowest site. The search, in r²SCAN, pulled the guest from the low sites in many directions, ran elastic bands between some of them, converged the saddles that mattered, and relaxed to both sides of each. The other methods were run only at the first site and r²SCAN's one or two highest tops, so they can miss their own highest. It's that atom's own barrier, with no field and no other defect. The charge is the whole cell's, and the barrier has no correction for its images. The film's strain energy is that of its atoms as they stand, with the guest taken away, over the untouched film. Its lasting change compares the last site with the first, each emptied and relaxed. Two of the film's atoms count as bonded up to 0.33 Å over their covalent radii's sum, unless both are Si, Ge, B or P and they share two or more N, O or C neighbours. A bond is listed as broken or made only if their distance also changes by over 0.5 Å, and a metal's contacts with metals, Si or Ge aren't listed.", "this_charge's_mean_energy_over_the_stablest_at_mid-gap_eV": {"r²SCAN": 0.0, "HSE06": 0.0}, "methods_spread_percent_of_r²SCAN's": 5, "methods_agree_on_the_cells'_order": false, "rates": {"about": "log₁₀ of the rate a second of such a move, from each method's mean barrier, with an assumed prefactor of 10¹³ a second, no field, and the film and the charge unchanged. An error of 0.2 eV is 1.5 powers of ten at 400 °C.", "100 °C": {"r²SCAN": -52.2, "r²SCAN+rVV10": -52.2, "PBEsol": -49.4, "HSE06": -52.1, "DD-PBE0": -52.4, "r²SCAN's_slowest_and_fastest_cells": [-54.2, -50.1]}, "400 °C": {"r²SCAN": -23.2, "r²SCAN+rVV10": -23.2, "PBEsol": -21.6, "HSE06": -23.1, "DD-PBE0": -23.2, "r²SCAN's_slowest_and_fastest_cells": [-24.3, -22.0]}}, "by_cell": {"cell 1": {"search": "6 paths that a learned potential proposed, 416 pulls and 10 bands met 181 sites and 50 converged saddles, in 17,790 force calls, of which the last 5,074 gained little or nothing.", "r²SCAN": {"lowest_site": {"film's_bonds_changed": {"broken": {"Al–O": 6, "Zr–O": 13}, "made": {"Al–O": 15, "Zr–O": 14}}, "neighbours_Å": "O 2.31, O 2.32, O 2.40, O 2.54, Zr 3.14", "guest's_Bader_charge_e": 1.38, "cell's_moment_μB": 0, "lowest_empty_level": {"over_the_film's_valence_edge_eV": 3.39, "share_on_the_guest": 0.17}, "film's_strain_energy_eV": 3.04, "atoms_within_3.6_Å_of_the_guest_xyz": "O 1.49 -1.13 -1.35; O -1.82 -1.42 0.17; O -0.66 1.40 -1.83; O -1.93 1.54 0.60; O 0.66 -2.34 1.25; O 0.65 2.90 0.26; O 0.41 1.64 2.47; Al 1.67 -2.59 -0.25; Zr 2.26 1.66 1.41; Al -2.44 1.69 -1.23; Al -0.71 2.83 1.62; Zr -1.47 -2.19 2.05; O 3.31 0.67 -0.35; O 2.62 -0.20 2.18; O 0.24 -3.24 -1.16; O -0.13 -1.02 3.34; Al -0.11 3.20 -1.55; O -2.98 0.11 -1.97"}, "highest_top": {"distance_from_the_lowest_site_Å": 3.6, "film's_bonds_changed_since_then": {"broken": {"Al–O": 7, "Zr–O": 5}, "made": {"Al–O": 3, "Zr–O": 7}}, "neighbours_Å": "O 2.15, O 2.36, O 2.42, O 2.68, O 2.71, Zr 2.95", "guest's_Bader_charge_e": 1.34, "cell's_moment_μB": 0, "highest_filled_level": {"over_the_film's_valence_edge_eV": -0.29, "share_on_the_guest": 0.1}, "lowest_empty_level": {"over_the_film's_valence_edge_eV": 3.5, "share_on_the_guest": 0.18}, "film's_strain_energy_eV": 6.53, "atoms_within_3.6_Å_of_the_guest_xyz": "O -1.34 1.38 0.97; O 0.66 -1.94 1.17; O -1.77 -1.54 0.61; O -0.63 1.48 -2.15; O 2.09 1.69 -0.33; Al -0.30 -2.70 -0.14; O 2.37 -0.06 1.54; Zr 0.38 2.81 -0.83; Zr 2.57 -1.59 0.04; O 2.07 -1.24 -1.97; O -0.59 -2.57 -1.96; O -0.66 -0.13 3.29; Zr -2.42 -0.08 2.34; O 0.64 3.05 1.30; O -2.60 -0.71 -2.21; Al -0.90 2.73 2.14"}, "hops": [{"top_eV": 0.36, "neighbours_at_the_top_Å": "O 2.26, O 2.27, O 2.55, O 2.57, O 2.58, Zr 3.16", "next_site_eV": 0.08, "neighbours_there_Å": "O 2.25, O 2.30, O 2.48, O 2.63, O 2.67, Zr 3.10", "guest_moves_Å": 0.3, "film's_largest_move_Å": 0.9, "lesser_sites_passed": 1}, {"top_eV": 4.98, "neighbours_at_the_top_Å": "O 2.15, O 2.36, O 2.42, O 2.68, O 2.71, Zr 2.95", "next_site_eV": 3.59, "neighbours_there_Å": "O 2.26, O 2.28, O 2.32, O 2.37, O 2.46, O 2.72", "guest_moves_Å": 6.0, "film's_largest_move_Å": 0.9, "lesser_sites_passed": 2}, {"top_eV": 4.94, "neighbours_at_the_top_Å": "O 2.11, O 2.13, O 2.31, O 2.60, Zr 2.73", "next_site_eV": 4.36, "neighbours_there_Å": "O 2.38, O 2.46, O 2.48, O 2.58, O 2.60, O 2.64", "guest_moves_Å": 3.4, "film's_largest_move_Å": 2.7, "lesser_sites_passed": 2}, {"top_eV": 4.7, "neighbours_at_the_top_Å": "O 2.31, O 2.38, O 2.50, O 2.54", "next_site_eV": 3.33, "neighbours_there_Å": "O 2.22, O 2.38, O 2.45, O 2.67, O 2.69", "guest_moves_Å": 2.3, "film's_largest_move_Å": 1.7}], "film's_bonds_changed_at_the_end": {"broken": {"Al–O": 6, "Zr–O": 10}, "made": {"Al–O": 1, "Zr–O": 7}}, "lasting_change_in_the_film_eV": 0.73}}, "cell 2": {"search": "5 paths that a learned potential proposed, 239 pulls and 12 bands met 91 sites and 26 converged saddles, in 10,548 force calls, of which the last 4,953 gained little or nothing.", "r²SCAN": {"first_site": {"film's_bonds_changed": {"broken": {"Al–O": 3, "Zr–O": 4}, "made": {"Al–O": 5, "Zr–O": 4}}, "neighbours_Å": "O 2.23, O 2.52, O 2.55, O 2.55, O 2.61, O 2.70", "guest's_Bader_charge_e": 1.4, "cell's_moment_μB": 0, "film's_strain_energy_eV": 2.55, "atoms_within_3.6_Å_of_the_guest_xyz": "O -1.22 1.46 1.17; O -0.73 -1.01 2.19; O -0.60 -2.34 -0.80; O -2.48 -0.58 -0.13; O 0.02 2.29 -1.26; O 1.99 -0.17 1.81; O -0.52 0.22 -2.93; O 2.61 1.54 -0.19; Zr 0.59 -1.80 -2.45; Al -0.78 2.99 0.36; Zr -2.51 0.27 2.08; O 2.00 -0.31 -2.62; O 1.05 3.17 0.76"}, "highest_top": {"distance_from_the_lowest_site_Å": 3.5, "film's_bonds_changed_since_then": {"broken": {"Al–O": 9, "Zr–O": 8}, "made": {"Al–O": 8, "Zr–O": 9}}, "neighbours_Å": "O 2.12, O 2.20, O 2.46, O 2.64", "guest's_Bader_charge_e": 1.29, "cell's_moment_μB": 0, "highest_filled_level": {"over_the_film's_valence_edge_eV": 0.21, "share_on_the_guest": 0.23}, "film's_strain_energy_eV": 6.89, "atoms_within_3.6_Å_of_the_guest_xyz": "O -0.63 0.31 -2.00; O 0.70 2.07 -0.31; O -2.20 -0.66 0.88; O 2.29 -0.92 0.94; Al 0.95 0.94 -2.45; O 0.10 -1.84 2.13; O 2.44 0.82 -1.47; O 0.45 -2.98 -0.16; Zr -1.32 -2.67 0.55; Zr 1.50 -0.15 2.70; O 2.11 1.49 1.88; Al -0.57 3.16 -0.48; O -2.35 -1.96 -1.14; Al 2.47 2.18 0.01; O -0.35 0.81 3.36; Al -3.42 -0.57 -0.57"}, "hops": [{"top_eV": 4.67, "neighbours_at_the_top_Å": "O 2.12, O 2.20, O 2.46, O 2.64", "next_site_eV": 2.01, "neighbours_there_Å": "O 2.29, O 2.33, O 2.40, O 2.54, O 2.69, O 2.71, Al 2.85, Al 2.89", "guest_moves_Å": 4.2, "film's_largest_move_Å": 1.6, "lesser_sites_passed": 10}, {"top_eV": 4.54, "neighbours_at_the_top_Å": "O 2.15, O 2.29, O 2.38, O 2.39, Al 2.61", "next_site_eV": 3.16, "neighbours_there_Å": "O 2.12, O 2.40, O 2.52, O 2.62, O 2.64, O 2.66, Al 2.67, O 2.70", "guest_moves_Å": 4.3, "film's_largest_move_Å": 1.2, "lesser_sites_passed": 3}, {"top_eV": 4.56, "neighbours_at_the_top_Å": "O 2.20, O 2.39, O 2.44, Al 2.53, O 2.58, O 2.59, O 2.60, O 2.63", "next_site_eV": 2.59, "neighbours_there_Å": "O 2.27, O 2.33, O 2.46, O 2.49, O 2.49, O 2.64", "guest_moves_Å": 3.1, "film's_largest_move_Å": 1.2, "lesser_sites_passed": 1}, {"top_eV": 3.53, "neighbours_at_the_top_Å": "O 2.23, O 2.29, O 2.31, O 2.33, O 2.52, Zr 2.98", "next_site_eV": 3.02, "neighbours_there_Å": "O 2.20, O 2.25, O 2.42, O 2.49, O 2.53, O 2.54, Zr 2.94", "guest_moves_Å": 0.9, "film's_largest_move_Å": 1.2, "lesser_sites_passed": 1}, {"top_eV": 4.12, "neighbours_at_the_top_Å": "O 2.10, O 2.29, O 2.53, O 2.69, Zr 2.87", "next_site_eV": 2.01, "neighbours_there_Å": "O 2.29, O 2.33, O 2.40, O 2.54, O 2.69, O 2.71, Al 2.85, Al 2.89", "guest_moves_Å": 3.6, "film's_largest_move_Å": 1.3, "lesser_sites_passed": 1}, {"top_eV": 4.54, "neighbours_at_the_top_Å": "O 2.15, O 2.29, O 2.38, O 2.39, Al 2.61", "next_site_eV": 4.08, "neighbours_there_Å": "O 2.17, O 2.18, O 2.24, O 2.48, O 2.58, Zr 2.89", "guest_moves_Å": 3.3, "film's_largest_move_Å": 0.6, "lesser_sites_passed": 1}], "film's_bonds_changed_at_the_end": {"broken": {"Al–O": 6, "Zr–O": 6}, "made": {"Al–O": 3, "Zr–O": 5}}, "lasting_change_in_the_film_eV": -0.67}}}, "run_times": ["further relaxations at one charge, in r²SCAN at the searches' cutoff, in our DFT code, 2 runs (111 atoms): 57 to 78 s each on one H100.", "a stretch of the search for hops, in r²SCAN at the searches' cutoff, in our DFT code, 7 runs (111 atoms): 299 to 1,298 s each on one H100.", "searches for saddles and their ends with a learned potential, and not DFT, 6 runs (111 atoms): 338 to 616 s each on one shared H100.", "saddles from proposed paths, in r²SCAN at the searches' cutoff, in our DFT code, 3 runs (111 atoms): 121 to 264 s each on one H100.", "single points in r²SCAN, with the search for lower states, in our DFT code, 9 runs (110 to 111 atoms): 147 to 671 s each on 8 vCPUs (AMD EPYC 9755).", "single points in r²SCAN, then r²SCAN+rVV10, then PBEsol, with the search for lower states, in our DFT code, 6 runs (111 atoms): 133 to 291 s each on 8 vCPUs (AMD EPYC 9755).", "single points in HSE06, then DD-PBE0, with the search for lower states, in our DFT code, 6 runs (111 atoms): 15 to 26 s each on one H100.", "relaxations of the film with the guest taken out, in r²SCAN at the searches' cutoff, in our DFT code, 3 runs (110 atoms): 217 to 265 s each on 4 vCPUs (AMD EPYC 9755).", "bands that could complete a lower chain, in r²SCAN at the searches' cutoff, in our DFT code (111 atoms): 20 s on one H100."]}